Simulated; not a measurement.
{"formula": "Zr2Cr4Co3C3", "space_group": "C2/c", "property": "magnetic ground state among collinear orders", "method": {"name": "r²SCAN", "program": "dft", "known_error": "On metals of V to Ni other than oxides and halides in our tests, it told rightly whether a magnet has a net moment or is an antiferromagnet in 82 of 96, made strong magnets' net moments 14% too large on average, and gave moments to 13 of 22 that have no magnetic order. Its competing phases and elements may have used any of our builds. Put on one zero, their energies agreed within 0.13 meV per atom in nine of ten, but about one magnetic run in fifty ended in another state."}, "notes": ["The moments are spins alone, and a site's is that within a sphere whose radius is about 0.4 of its atom's shortest bond.", "A label such as Cr1 counts that element's sites, in the structure's order.", "The polarisation is averaged over about 0.1 eV.", "Moments that are too large can reverse the polarisation's sign, as they do in iron.", "r²SCAN puts the magnetic metals Cr, Fe and Co too low in energy beside many of their compounds, so one that has been made can seem unstable, most of all where that element is among its competing phases.", "In our tests r²SCAN made most magnetic metals' net moments too large, a few by over half. A weak moment can be several times too large, and even a large one may not be real."], "caution": "Some of these results are doubtful; see the notes after them.", "values": {"magnetic_order": "ferromagnetic", "kind_of_order_is_decided_in_this_method": false, "net_moment_μB_per_formula_unit": 9.19, "magnetisation_T": 0.76, "site_moments_μB": {"Zr": -0.12, "Cr1": 1.1, "Cr2": 1.11, "Co1": 1.85, "Co2": 1.8, "C1": -0.14, "C2": -0.12}, "spin_polarisation_at_fermi_level_percent": 3, "list_of_orders": [{"order": "parallel spins", "energy_meV_per_magnetic_atom": 0}, {"order": "spins opposed in none of the Co2–Cr1 pairs at 2.54 Å, none of the Co1–Co2 pairs at 2.55 Å and half of the Cr1–Cr1 pairs at 2.67 Å", "energy_meV_per_magnetic_atom": 3.5}, {"order": "spins opposed in none of the Co2–Cr1 pairs at 2.54 Å, none of the Co1–Co2 pairs at 2.55 Å and all of the Cr1–Cr1 pairs at 2.67 Å", "energy_meV_per_magnetic_atom": 5.9}, {"order": "spins opposed in all of the Co2–Cr1 pairs at 2.54 Å, all of the Co1–Co2 pairs at 2.55 Å and all of the Cr1–Cr1 pairs at 2.67 Å", "energy_meV_per_magnetic_atom": 63}]}, "structure": {"cell": {"a": 8.814, "b": 5.101, "c": 12.84, "beta": 104}, "sites": [["Zr", "8f", 0.0389, 0.0819, 0.8809], ["Cr", "8f", 0.1114, 0.4089, 0.0816], ["Cr", "8f", 0.2254, 0.4202, 0.4184], ["Co", "4e", 0, 0.4182, 0.25], ["Co", "8f", 0.2501, 0.1665, 0.2503], ["C", "4c", 0.25, 0.25, 0], ["C", "8f", 0.0871, 0.2614, 0.4999]], "relaxed_in": "r²SCAN", "starting_structure": "a calculated one from the Open Quantum Materials Database"}, "ground_state": {"method": "r²SCAN", "program": "dft", "energy_above_hull_meV_per_atom": 127}, "notes_on_the_results": {"notes": ["By their coarse meshes of k-points, the list's energies can be several meV off.", "The magnetic order is undecided, since the lowest states are too close to rank with confidence. One of them has opposed spins and no net moment, and the values are for another.", "This is the lowest state found from 39 collinear starts. The list's distances and energies, per Cr or Co atom, are from rougher runs with fewer k-points, on the structure relaxed from parallel spins. With the two compared states relaxed and with the full k-points, the best other state (spins opposed in none of the Co2–Cr1 pairs at 2.54 Å, none of Co1–Co2 at 2.55 Å and all of Cr1–Cr1 at 2.67 Å) lies 1.4 meV per Cr or Co atom higher. The list leaves out further states, from +40 up."]}}